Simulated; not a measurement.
{"formula": "Sc2Co3Ge4", "space_group": "Cmce", "property": "orbital make-up of the electronic states", "method": {"name": "r²SCAN, with Löwdin's projections of the states", "program": "our DFT code", "known_error": "In our tests on 61 crystals, our DFT code and VASP agreed within 0.05 eV on a centre and 1 point on a share nine times in ten, but another choice of orbitals often changes a share by 10 to 60% of itself, and typically moves a centre by 0.1 eV, or by 0.3 for an early metal's d and 0.7 for a metal's p."}, "notes": ["Our DFT code projects the states on free atoms' orbitals, made orthogonal by Löwdin's method, and our own script averages over energy, so counts and shares are approximate.", "A shell's centre is the mean energy of the middle 80% of its filled states, over all its element's atoms, and its marks are the means around their 10% and 90% points. Its count includes its share of the bonds, so a formally empty shell has one too.", "Energies are from the Fermi level, and states are counted down to −12 eV, or −17 for Sc 3d, Ge 4s and Ge 4p. A shell may have gaps between its marks, so its centre is a mean and needn't be a level. Weight in a distant band can pull a mark far out, and the centre too.", "Densities of states are of both spins, and are converged to about 5%, except beside narrow peaks and in dips. Those at the Fermi level are averaged over about 0.1 eV, so beside a steep edge they take in its tail.", "The rest of the states lies in shells that aren't named, such as most elements' outer s, or in no orbital, as between the atoms. Most metals' empty p shells aren't projected on, so their neighbours' counts and shares take in part of that weight.", "The d shell of Sc is wide enough to take in part of the neighbours' states, so its weight in the filled states and at the Fermi level can be too high.", "The remaining notes are on the crystal's structure and ground state.", "r²SCAN puts the magnetic metals Cr, Fe and Co too low in energy beside many of their compounds, so one that has been made can seem unstable, most of all where that element is among its competing phases."], "caution": "The crystal's structure or ground state is in some doubt; see the notes after the results.", "structure": {"cell": {"a": 5.372, "b": 13.868, "c": 6.99}, "sites": [["Sc", "8f", 0, 0.1129, 0.4067], ["Co", "4a", 0, 0, 0], ["Co", "8e", 0.25, 0.2722, 0.25], ["Ge", "8e", 0.25, 0.4429, 0.25], ["Ge", "8f", 0, 0.182, 0.0299]], "relaxed_in": "r²SCAN", "starting_structure": "a calculated one from the Alexandria database"}, "values": {"filled_shells": {"Sc 3d": {"electrons_per_atom": 2.0, "centre_eV": -2.27, "lower_mark_eV": -7.0, "upper_mark_eV": -0.3}, "Co 3d": {"electrons_per_atom": 8.0, "centre_eV": -1.83, "lower_mark_eV": -3.7, "upper_mark_eV": -0.6}, "Ge 4s": {"electrons_per_atom": 1.4, "centre_eV": -9.14, "lower_mark_eV": -11.7, "upper_mark_eV": -4.5}, "Ge 4p": {"electrons_per_atom": 3.0, "centre_eV": -3.66, "lower_mark_eV": -7.5, "upper_mark_eV": -1.0}}, "states_at_the_fermi_level_per_eV_per_atom": 0.41, "mean_states_per_eV_per_atom_in_ranges_from_the_fermi_level": {"−1.5 to 0 eV": 1.05, "−0.3 to 0 eV": 0.62, "0 to 0.3 eV": 0.32, "0 to 1.5 eV": 0.48}, "shares_at_the_fermi_level_percent": {"Co 3d": 51, "Sc 3d": 22, "Ge 4p": 20, "Ge 4s": 2, "the rest": 5}, "states_at_the_fermi_level_per_eV_per_atom_of_its_element": {"Sc 3d": 0.41, "Co 3d": 0.62, "Ge 4s": 0.017, "Ge 4p": 0.19}}, "ground_state": {"method": "r²SCAN", "program": "our DFT code", "energy_above_hull_meV_per_atom": 18, "magnetic_order": "antiferromagnetic"}, "notes_on_the_results": {"notes": ["Within 1.5 eV of the Fermi level the density of states, per eV and atom and averaged over about 0.1 eV, is highest (1.64) at −1.35 eV. It stays above half of that from −2.58 to −0.58 eV, which reaches beyond those 1.5 eV. Within 1.5 eV of the Fermi level it is lowest (0.32) at +0.20 eV.", "The remaining notes are on the crystal's structure and ground state.", "DFT often gives a metal weak moments that the real one lacks, so this one's may not be real."]}, "run_times": {"this_property": ["Our DFT code, r²SCAN single point with density of states (18 atoms, 245 k-points, 1,690-point k-mesh for the density of states, spin-polarised): 7.7 min on 16 vCPUs (AMD EPYC)."]}}